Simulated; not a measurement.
{"material": "Ca₀.₅Pb₀.₅ZrO₃/SrZr₀.₇₅Sn₀.₂₅O₃ on Ca₀.₅Pb₀.₅ZrO₃(001)", "family": "junctions of perovskite oxides", "design": {"substrate": "Ca0.5Pb0.5ZrO3", "face": "001", "first": "Ca0.5Pb0.5ZrO3", "second": "SrZr0.75Sn0.25O3"}, "junction": "Ca₀.₅Pb₀.₅ZrO₃/SrZr₀.₇₅Sn₀.₂₅O₃ on Ca₀.₅Pb₀.₅ZrO₃(001)", "structure": "perovskite", "substrate": "Ca₀.₅Pb₀.₅ZrO₃", "face": "(001)", "method": {"program": "dft", "version": "0.2.0 for most permittivities and relaxations of superlattices", "settings": "PAW at 520 eV. Each layer is relaxed in r²SCAN as a strained bulk crystal. Its band edges are those of a dielectric-dependent hybrid, which is PBE0 with its share of exact exchange set once to the inverse of the layer's electronic permittivity in r²SCAN. r²SCAN adds the shifts from a finer k-mesh and from spin–orbit coupling. The potentials at the atoms of an r²SCAN superlattice line up the two layers, whose middles are held while the interfaces relax, and the barriers are the mean of its two interfaces'."}, "check_against_measurements": {"summary": "The barrier for holes was compared with five measured junctions (Schafranek et al., 2011; Treske et al., 2015; Baniecki et al., 2017; Kim et al., 2019; Hoffmann et al., 2026), which are too few for a verdict. Two of the five are photoemission values that their authors think 0.3 and 0.4 eV too small, and two more junctions were left out since laboratories disagree. Its mean error was 0.58 eV in a value, more than the measured values' mean size of 0.34 eV, and 0.43 eV in a change between two junctions, which beats predicting no change (0.73 eV) only through one of the five. Two barriers calculated as 1.1 eV were measured as 0.16 and 0.30 eV, and one calculated as −0.54 eV as 0.15 eV. HSE06, which hadn't been chosen beforehand, did better on the same five, with 0.37 eV in a value and 0.16 eV in a change. The barrier for electrons did worse than predicting no change, with a mean error of 1.2 eV on six junctions, whose values were derived from valence offsets and gaps, or from tunnelling fits that their authors call underestimates (Kim et al., 2017 and 2019; Cho et al., 2021). Alloys and the gaps are unchecked.", "properties": {"barrier for holes": {"bar": "missed, with too few cases, an error in a change of 0.43 eV, against a bar of 0.35 and 0.73 for predicting no change, and an error in a value of 0.58 eV, against a bar of 0.17", "least_change_taken_as_resolved": "0.75 eV"}}, "failed": {"barrier for electrons": "an error in a change of 0.83 eV, against a bar of 0.13 and 0.27 for predicting no change"}}, "warnings": "An alloy is one small ordered cell, the interfaces are undoped, and the atoms don't vibrate. Whether a layer could be grown, or would relax its strain, separate or take another structure, is untested. Each bulk layer keeps a centre of inversion, so a ferroelectric is calculated unpolarised. The superlattice's free planes can polarise. In five junctions with a titanate, barring their moves in the plane changed the r²SCAN line-up by up to 0.05 eV. Relaxed in the DFT code's r²SCAN, eleven alloys' lattice constants lay from 0.1% below to 0.8% above the interpolated ones, so an alloy's strains can be out by that much. Two B cations in equal amounts are in rock-salt order, whose gap may be far from a random alloy's. The layers share an AO plane at one interface and a BO₂ plane at the other, and the barriers are the mean of the two. Those planes leave no charge even where the cations' valences differ, so any electron gas is left out.", "definitions": "The barrier for electrons is the second layer's conduction edge less the first's, and that for holes is the first's valence edge less the second's. Of the four methods, the last is the result, and the only one that the check against measurements speaks of. The substrate only sets the lattice in the plane. Strain is positive under tension, against a lattice that in an alloy is interpolated linearly between calculated ones.", "barriers_from_the_first_layer_into_the_second_eV": {"r²SCAN": {"electrons": 0.249, "holes": 0.986}, "HSE06": {"electrons": 0.229, "holes": 1.307}, "dielectric-dependent hybrid": {"electrons": 0.385, "holes": 1.517}, "that hybrid with spin–orbit coupling": {"electrons": 0.431, "holes": 1.525}}, "calculated_alignment": "straddling (type I)", "layers": [{"material": "Ca₀.₅Pb₀.₅ZrO₃", "is_an_ordered_model_of_an_alloy": true, "strains_along_the_cell_vectors_in_the_plane_percent": [0.0, 0.0], "principal_strains_in_the_plane_percent": [0.0, 0.0], "strain_along_the_growth_percent": 0.04, "mean_bonds_A": {"Zr–O": 2.104}, "mean_B_O_B_angles_degrees": {"in the plane": 151.2, "across the plane": 150.3}, "electronic_permittivity_r2scan": 5.03, "share_of_exact_exchange": 0.199, "orbitals_of_the_edges_r2scan": {"valence": {"O 2p": 0.746, "Pb 6s": 0.244, "Pb 6p": 0.006}, "conduction": {"O 2p": 0.012, "Zr 4d": 0.944, "Pb 6p": 0.035}}, "gap_eV": {"r²SCAN": 3.332, "HSE06": 4.079, "dielectric-dependent hybrid": 4.401, "that hybrid with spin–orbit coupling": 4.344}, "structure_before_relaxing_A": {"symbols": ["O", "O", "O", "O", "O", "O", "O", "O", "O", "O", "O", "O", "Zr", "Zr", "Zr", "Zr", "Ca", "Pb", "Ca", "Pb"], "cell": [[5.758, 0.0, 0.0], [0.0, 5.758, 0.0], [0.0, 0.0, 8.144]], "positions": [[1.29555, 1.58345, -0.203576], [4.17455, 1.29555, 0.203576], [1.58345, 4.46245, -0.203576], [4.46245, 4.17455, 0.203576], [0.287934, 0.0, 2.036], [2.591066, 2.879, 2.036], [1.29555, 1.58345, 4.275576], [4.17455, 1.29555, 3.868424], [1.58345, 4.46245, 4.275576], [4.46245, 4.17455, 3.868424], [-0.287934, 0.0, 6.108], [3.166934, 2.879, 6.108], [0.0, 0.0, 0.0], [2.879, 2.879, 0.0], [0.0, 0.0, 4.072], [2.879, 2.879, 4.072], [2.879, 0.0, 2.036], [0.0, 2.879, 2.036], [2.879, 0.0, 6.108], [0.0, 2.879, 6.108]]}, "structure_after_relaxing_A": {"symbols": ["O", "O", "O", "O", "O", "O", "O", "O", "O", "O", "O", "O", "Zr", "Zr", "Zr", "Zr", "Ca", "Pb", "Ca", "Pb"], "cell": [[5.758, 0.0, 0.0], [0.0, 5.758, 0.0], [0.0, 0.0, 8.146862]], "positions": [[1.225918, 1.652023, 7.784355], [4.039488, 1.165389, 0.418962], [1.718512, 4.592611, 7.727899], [4.532082, 4.105977, 0.362507], [0.569071, 0.016708, 2.036715], [2.431291, 3.127254, 2.036715], [1.225918, 1.652023, 4.435938], [4.039488, 1.165389, 3.654469], [1.718512, 4.592611, 4.492393], [4.532082, 4.105977, 3.710924], [5.188929, -0.016708, 6.110146], [3.326709, 2.630746, 6.110146], [-0.0, -0.0, -0.0], [2.879, 2.879, -0.0], [-0.0, -0.0, 4.073431], [2.879, 2.879, 4.073431], [2.927114, -0.226347, 2.036715], [-0.061565, 2.748565, 2.036715], [2.830886, 0.226347, 6.110146], [0.061565, 3.009435, 6.110146]]}}, {"material": "SrZr₀.₇₅Sn₀.₂₅O₃", "is_an_ordered_model_of_an_alloy": true, "strains_along_the_cell_vectors_in_the_plane_percent": [-0.55, -0.55], "principal_strains_in_the_plane_percent": [-0.55, -0.55], "strain_along_the_growth_percent": 0.36, "mean_bonds_A": {"Zr–O": 2.091, "Sn–O": 2.065}, "mean_B_O_B_angles_degrees": {"in the plane": 156.5, "across the plane": 157.7}, "electronic_permittivity_r2scan": 4.13, "share_of_exact_exchange": 0.242, "orbitals_of_the_edges_r2scan": {"valence": {"O 2p": 0.99}, "conduction": {"O 2p": 0.025, "Zr 4d": 0.971}}, "gap_eV": {"r²SCAN": 4.566, "HSE06": 5.616, "dielectric-dependent hybrid": 6.304, "that hybrid with spin–orbit coupling": 6.301}, "structure_before_relaxing_A": {"symbols": ["O", "O", "O", "O", "O", "O", "O", "O", "O", "O", "O", "O", "Zr", "Zr", "Zr", "Sn", "Sr", "Sr", "Sr", "Sr"], "cell": [[5.758, 0.0, 0.0], [0.0, 5.758, 0.0], [0.0, 0.0, 8.215273]], "positions": [[1.29555, 1.58345, -0.205389], [4.17455, 1.29555, 0.205389], [1.58345, 4.46245, -0.205389], [4.46245, 4.17455, 0.205389], [0.28789, 0.0, 2.053818], [2.59111, 2.879, 2.053818], [1.29555, 1.58345, 4.313026], [4.17455, 1.29555, 3.902247], [1.58345, 4.46245, 4.313026], [4.46245, 4.17455, 3.902247], [-0.28789, 0.0, 6.161454], [3.16689, 2.879, 6.161454], [0.0, 0.0, 0.0], [2.879, 2.879, 0.0], [0.0, 0.0, 4.107636], [2.879, 2.879, 4.107636], [2.879, 0.0, 2.053818], [0.0, 2.879, 2.053818], [2.879, 0.0, 6.161454], [0.0, 2.879, 6.161454]]}, "structure_after_relaxing_A": {"symbols": ["O", "O", "O", "O", "O", "O", "O", "O", "O", "O", "O", "O", "Zr", "Zr", "Zr", "Sn", "Sr", "Sr", "Sr", "Sr"], "cell": [[5.758, 0.0, 0.0], [-0.0, 5.758, 0.0], [0.003403, 0.00467, 8.217617]], "positions": [[1.198573, 1.689747, 7.922347], [4.073973, 1.195262, 0.291652], [1.687429, 4.567408, 7.925965], [4.562829, 4.072923, 0.29527], [0.396149, 0.094507, 2.057672], [2.485736, 2.965112, 2.069973], [1.272813, 1.630718, 4.412203], [4.128509, 1.270976, 3.813577], [1.632893, 4.491694, 4.40404], [4.488589, 4.131952, 3.805414], [5.365254, -0.089836, 6.159945], [3.275666, 2.797559, 6.147644], [0.0, 0.0, 0.0], [2.879, 2.879, -0.0], [0.001701, 0.002335, 4.108809], [2.880701, 2.881335, 4.108809], [2.905282, -0.15898, 2.073624], [-0.031626, 2.725321, 2.069808], [2.856121, 0.16365, 6.143994], [0.035028, 3.037349, 6.147809]]}}], "superlattice": {"thicknesses_A": {"Ca₀.₅Pb₀.₅ZrO₃": 22.4, "SrZr₀.₇₅Sn₀.₂₅O₃": 26.7}, "atoms_held": [1, 3, 6, 8, 11, 14, 17, 20, 23, 26, 29, 31, 34, 36, 39, 42, 45, 48, 51, 53, 56, 59, 63, 66, 70, 73, 76, 79, 82, 85, 89, 92, 95, 98, 102, 105, 108, 111, 115, 118], "structure_before_relaxing_A": {"symbols": ["O", "O", "O", "O", "O", "O", "O", "O", "O", "O", "O", "O", "O", "O", "O", "O", "O", "O", "O", "O", "O", "O", "O", "O", "O", "O", "O", "O", "O", "O", "O", "O", "O", "Zr", "Zr", "Zr", "Zr", "Zr", "Zr", "Zr", "Zr", "Zr", "Zr", "Zr", "Ca", "Ca", "Ca", "Pb", "Pb", "Pb", "Ca", "Ca", "Pb", "Pb", "Pb", "O", "O", "O", "O", "O", "O", "O", "O", "O", "O", "O", "O", "O", "O", "O", "O", "O", "O", "O", "O", "O", "O", "O", "O", "O", "O", "O", "O", "O", "O", "O", "O", "O", "O", "O", "O", "O", "O", "O", "Zr", "Zr", "Zr", "Zr", "Zr", "Zr", "Zr", "Zr", "Zr", "Zr", "Sn", "Sn", "Sn", "Sr", "Sr", "Sr", "Sr", "Sr", "Sr", "Sr", "Sr", "Sr", "Sr", "Sr", "Sr", "Sr"], "cell": [[5.758, 0.0, 0.0], [0.0, 5.758, 0.0], [0.01106, 0.015177, 49.111126]], "positions": [[1.236978, 1.6672, 48.748619], [1.225918, 1.652023, 7.784355], [1.225918, 1.652023, 15.931217], [4.039488, 1.165389, 8.565824], [4.039488, 1.165389, 16.712686], [1.729572, 4.607788, 48.692163], [1.718512, 4.592611, 7.727899], [1.718512, 4.592611, 15.874761], [4.532082, 4.105977, 8.509369], [4.532082, 4.105977, 16.656231], [0.569071, 0.016708, 2.036715], [0.569071, 0.016708, 10.183577], [0.569071, 0.016708, 18.330439], [2.431291, 3.127254, 2.036715], [2.431291, 3.127254, 10.183577], [2.431291, 3.127254, 18.330439], [1.225918, 1.652023, 4.435938], [1.225918, 1.652023, 12.5828], [1.225918, 1.652023, 20.729662], [4.039488, 1.165389, 3.654469], [4.039488, 1.165389, 11.801331], [4.039488, 1.165389, 19.948193], [1.718512, 4.592611, 4.492393], [1.718512, 4.592611, 12.639255], [1.718512, 4.592611, 20.786117], [4.532082, 4.105977, 3.710924], [4.532082, 4.105977, 11.857786], [4.532082, 4.105977, 20.004648], [5.188929, 5.741292, 6.110146], [5.188929, 5.741292, 14.257008], [3.326709, 2.630746, 6.110146], [3.326709, 2.630746, 14.257008], [3.326709, 2.630746, 22.40387], [0.0, 0.0, 0.0], [5.758, 5.758, 8.146862], [5.758, 5.758, 16.293724], [2.879, 2.879, 8.146862], [2.879, 2.879, 16.293724], [5.758, 5.758, 4.073431], [5.758, 5.758, 12.220293], [5.758, 5.758, 20.367155], [2.879, 2.879, 4.073431], [2.879, 2.879, 12.220293], [2.879, 2.879, 20.367155], [2.927114, 5.531653, 2.036715], [2.927114, 5.531653, 10.183577], [2.927114, 5.531653, 18.330439], [5.696435, 2.748565, 2.036715], [5.696435, 2.748565, 10.183577], [5.696435, 2.748565, 18.330439], [2.830886, 0.226347, 6.110146], [2.830886, 0.226347, 14.257008], [0.061565, 3.009435, 6.110146], [0.061565, 3.009435, 14.257008], [0.061565, 3.009435, 22.40387], [1.196021, 1.686244, 24.163005], [1.199424, 1.690914, 32.380622], [1.202827, 1.695584, 40.598239], [4.074824, 1.196429, 24.749927], [4.078227, 1.201099, 32.967544], [4.08163, 1.205769, 41.185161], [4.073973, 1.195262, 0.291652], [1.684877, 4.563905, 24.166623], [1.68828, 4.568575, 32.38424], [1.691683, 4.573245, 40.601857], [4.56368, 4.07409, 24.753545], [4.567083, 4.07876, 32.971162], [4.570486, 4.08343, 41.188779], [4.562829, 4.072923, 0.29527], [0.397, 0.095674, 26.515947], [0.400403, 0.100344, 34.733564], [0.403806, 0.105014, 42.951181], [2.486587, 2.966279, 26.528248], [2.48999, 2.970949, 34.745865], [2.493393, 2.975619, 42.963482], [1.273664, 1.631885, 28.870478], [1.277067, 1.636555, 37.088095], [1.28047, 1.641225, 45.305712], [4.12936, 1.272143, 28.271852], [4.132763, 1.276813, 36.489469], [4.136166, 1.281483, 44.707086], [1.633744, 4.492861, 28.862315], [1.637147, 4.497531, 37.079932], [1.64055, 4.502201, 45.297549], [4.48944, 4.133119, 28.263689], [4.492843, 4.137789, 36.481306], [4.496246, 4.142459, 44.698923], [5.362702, 5.664661, 22.400603], [5.366105, 5.669331, 30.61822], [5.369508, 5.674001, 38.835837], [5.372911, 5.678671, 47.053454], [3.276517, 2.798726, 30.605919], [3.27992, 2.803396, 38.823536], [3.283323, 2.808066, 47.041153], [5.758851, 5.759167, 24.458275], [5.762254, 5.763837, 32.675892], [5.765657, 5.768507, 40.893509], [2.879851, 2.880167, 24.458275], [2.883254, 2.884837, 32.675892], [2.886657, 2.889507, 40.893509], [2.879, 2.879, -0.0], [5.760552, 5.761502, 28.567084], [5.763955, 5.766172, 36.784701], [5.767358, 5.770842, 45.002318], [2.881552, 2.882502, 28.567084], [2.884955, 2.887172, 36.784701], [2.888358, 2.891842, 45.002318], [2.906133, 5.600187, 26.531899], [2.909536, 5.604857, 34.749516], [2.912939, 5.609527, 42.967133], [5.727225, 2.726488, 26.528083], [5.730628, 2.731158, 34.7457], [5.734031, 2.735828, 42.963317], [2.853569, 0.160147, 22.384652], [2.856972, 0.164817, 30.602269], [2.860375, 0.169487, 38.819886], [2.863778, 0.174157, 47.037503], [0.035879, 3.038516, 30.606084], [0.039282, 3.043186, 38.823701], [0.042685, 3.047856, 47.041318]]}, "structure_after_relaxing_A": {"symbols": ["O", "O", "O", "O", "O", "O", "O", "O", "O", "O", "O", "O", "O", "O", "O", "O", "O", "O", "O", "O", "O", "O", "O", "O", "O", "O", "O", "O", "O", "O", "O", "O", "O", "Zr", "Zr", "Zr", "Zr", "Zr", "Zr", "Zr", "Zr", "Zr", "Zr", "Zr", "Ca", "Ca", "Ca", "Pb", "Pb", "Pb", "Ca", "Ca", "Pb", "Pb", "Pb", "O", "O", "O", "O", "O", "O", "O", "O", "O", "O", "O", "O", "O", "O", "O", "O", "O", "O", "O", "O", "O", "O", "O", "O", "O", "O", "O", "O", "O", "O", "O", "O", "O", "O", "O", "O", "O", "O", "O", "Zr", "Zr", "Zr", "Zr", "Zr", "Zr", "Zr", "Zr", "Zr", "Zr", "Sn", "Sn", "Sn", "Sr", "Sr", "Sr", "Sr", "Sr", "Sr", "Sr", "Sr", "Sr", "Sr", "Sr", "Sr", "Sr"], "cell": [[5.758, 0.0, 0.0], [0.0, 5.758, 0.0], [0.01106, 0.015177, 49.111126]], "positions": [[1.202592, 1.672209, 48.744368], [1.225918, 1.652023, 7.784355], [1.220651, 1.657911, 15.924153], [4.039488, 1.165389, 8.565824], [4.037487, 1.161143, 16.70822], [1.643675, 4.528114, 48.743209], [1.718512, 4.592611, 7.727899], [1.722104, 4.595496, 15.874174], [4.532082, 4.105977, 8.509369], [4.535191, 4.104874, 16.655972], [0.556637, -0.009961, 2.044743], [0.569071, 0.016708, 10.183577], [0.572059, 0.04783, 18.312082], [2.446036, 3.118016, 2.031468], [2.431291, 3.127254, 10.183577], [2.425685, 3.107548, 18.313805], [1.225916, 1.648673, 4.435504], [1.225918, 1.652023, 12.5828], [1.208298, 1.661088, 20.705629], [4.026981, 1.151819, 3.657324], [4.039488, 1.165389, 11.801331], [4.024961, 1.161368, 19.975944], [1.715949, 4.587931, 4.485553], [1.718512, 4.592611, 12.639255], [1.667839, 4.552369, 20.684509], [4.534789, 4.101033, 3.706204], [4.532082, 4.105977, 11.857786], [4.488622, 4.137626, 19.994133], [5.185277, 5.733085, 6.111225], [5.188929, 5.741292, 14.257008], [3.32836, 2.631869, 6.108872], [3.326709, 2.630746, 14.257008], [3.279889, 2.768209, 22.420698], [0.003583, 0.012166, 0.016293], [5.758, 5.758, 8.146862], [5.756386, 5.759352, 16.283679], [2.879, 2.879, 8.146862], [2.882361, 2.8778, 16.28806], [5.750188, 5.76668, 4.07805], [5.758, 5.758, 12.220293], [5.764826, 5.74346, 20.336144], [2.882451, 2.873168, 4.071305], [2.879, 2.879, 12.220293], [2.868699, 2.871301, 20.35083], [2.914417, 5.519188, 2.045364], [2.927114, 5.531653, 10.183577], [2.926146, 5.522083, 18.324217], [5.711687, 2.805169, 2.003473], [5.696435, 2.748565, 10.183577], [5.708024, 2.743305, 18.332785], [2.827204, 0.224199, 6.105623], [2.830886, 0.226347, 14.257008], [0.064397, 3.017332, 6.106992], [0.061565, 3.009435, 14.257008], [0.04869, 2.92111, 22.446518], [1.215401, 1.679739, 24.198447], [1.199424, 1.690914, 32.380622], [1.201477, 1.696551, 40.600465], [4.103207, 1.225268, 24.804779], [4.078227, 1.201099, 32.967544], [4.080265, 1.205768, 41.184724], [3.993086, 1.117886, 0.360724], [1.709815, 4.585939, 24.222749], [1.68828, 4.568575, 32.38424], [1.691386, 4.573899, 40.601925], [4.53473, 4.113969, 24.838184], [4.567083, 4.07876, 32.971162], [4.570071, 4.083413, 41.187795], [4.53265, 4.073292, 0.284956], [0.405652, 0.108341, 26.530935], [0.400403, 0.100344, 34.733564], [0.401975, 0.101919, 42.953273], [2.474774, 2.954503, 26.556854], [2.48999, 2.970949, 34.745865], [2.492846, 2.978886, 42.962881], [1.276355, 1.628026, 28.891474], [1.277067, 1.636555, 37.088095], [1.285414, 1.637248, 45.302611], [4.13449, 1.27465, 28.289631], [4.132763, 1.276813, 36.489469], [4.138781, 1.284079, 44.692983], [1.633431, 4.490382, 28.877171], [1.637147, 4.497531, 37.079932], [1.633548, 4.494665, 45.301454], [4.487747, 4.133879, 28.274698], [4.492843, 4.137789, 36.481306], [4.493883, 4.145063, 44.702159], [5.347365, 5.772877, 22.409455], [5.362813, 5.665623, 30.624993], [5.369508, 5.674001, 38.835837], [5.353056, 5.688548, 47.061047], [3.281443, 2.799283, 30.614702], [3.27992, 2.803396, 38.823536], [3.304545, 2.78879, 47.038162], [5.753715, 5.73788, 24.473132], [5.762254, 5.763837, 32.675892], [5.765002, 5.768779, 40.895105], [2.893124, 2.8853, 24.50525], [2.883254, 2.884837, 32.675892], [2.886453, 2.889793, 40.89259], [2.855753, 2.857119, -0.020307], [5.762784, 5.758935, 28.577622], [5.763955, 5.766172, 36.784701], [5.762444, 5.777177, 45.00781], [2.881778, 2.881384, 28.585544], [2.884955, 2.887172, 36.784701], [2.890658, 2.889327, 44.999469], [2.907381, 5.604756, 26.556802], [2.909536, 5.604857, 34.749516], [2.910547, 5.609281, 42.96494], [5.726347, 2.710949, 26.559501], [5.730628, 2.731158, 34.7457], [5.734563, 2.738443, 42.961361], [2.847736, 0.158852, 22.416818], [2.858579, 0.165156, 30.611133], [2.860375, 0.169487, 38.819886], [2.854549, 0.16073, 47.035568], [0.035002, 3.039326, 30.61558], [0.039282, 3.043186, 38.823701], [0.050821, 3.073802, 47.017651]]}}, "run_times": ["r²SCAN relaxation of a strained layer in the DFT code, 4 runs (20 atoms): 31 to 81 s each on 16 vCPUs (AMD EPYC, Intel Xeon).", "r²SCAN bands and permittivity of a strained layer in the DFT code, 2 runs (20 atoms): 119 to 121 s each on 16 vCPUs (Intel Xeon).", "r²SCAN, HSE06, dielectric-dependent hybrid and spin–orbit levels of a strained layer in the DFT code, 2 runs (20 atoms): 275 to 296 s each on 16 vCPUs (Intel Xeon).", "r²SCAN relaxation of the superlattice (120 atoms): 260 s on 16 vCPUs (Intel Xeon)."]}